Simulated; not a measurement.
{"formula": "Li5Hg4Pb", "space_group": "P4/mmm", "property": "optical response and colour of a metal", "method": {"name": "r²SCAN", "program": "dft", "known_error": "In our tests on 21 metals, its reflectance near 633 nm missed the measured one by 4 percentage points in the median, but by 19 to 28 in copper, TiN and AuAl₂, and in an earlier test by 38 in VN."}, "notes": ["The spectrum is that of independent particles, without local fields or spin–orbit coupling. The free electrons' damping isn't calculated, but taken as 0.1 eV. The transitions between bands are smeared by 0.1 eV, and their lifetimes, which would smooth peaks and dips, are left out.", "A reflectance is a flat surface's at normal incidence, and the colour is that of its mirror reflection in daylight. They and ε are means over polarisations. The film is free-standing and has that mean ε, and the sunlight is AM1.5G. The sphere is far smaller than the wavelength, and a value for a range is a mean over photon energy. The dip is the lowest clear local minimum from 390 to 750 nm, and its place is only rough.", "The lowest plasmon is taken as the first energy at which ε₁ rises through zero with an ε₂ under 2, or under 5 if that zero is sharp. The strongest peak of energy loss can lie far higher. Over 8 eV ε₁ often grazes zero, so the plasmon can be many eV wide, and another zero could have counted. Its energy hasn't been tested against measurement."], "values": {"unscreened_plasma_energy_of_free_electrons_eV": 7.31, "least_unscreened_plasma_energy_over_polarisations_eV": 5.3, "polarisation_of_plasmon_and_onset": "across c", "lowest_plasmon_eV": 9.85, "interband_onset_eV": null, "reflectance_percent": {"450 nm": 82, "550 nm": 77, "633 nm": 79, "650 nm": 80}, "permittivity_at_633_nm": {"ε1": -19, "ε2": 13}, "dip_in_reflectance": {"wavelength_nm": 540, "reflectance_percent": 77}, "interband_ε2": {"0.5 eV": 81, "0.75 eV": 58, "1 eV": 35, "1.25 eV": 21, "1.5 eV": 15, "2 eV": 12, "3 eV": 3.9, "5 eV": 2.2}, "plasmonic_quality_−ε1/ε2_at_633_nm": 1.5, "colour_CIELAB": {"L*": 91, "a*": 2, "b*": -2, "C*": 3}, "sunlight_absorbed_by_an_opaque_piece_percent": 16, "daylight_through_a_10_nm_film_percent": 27, "width_of_hyperbolic_range_eV": 0.0, "absorption_of_a_small_sphere_in_water_um2_per_um3": {"400 to 700 nm": 12, "700 to 1350 nm": 1.8}, "mean_interband_ε2_from_800_to_2500_nm": 41}, "structure": {"cell": {"a": 3.308, "c": 17.188}, "sites": [["Li", "1a", 0, 0, 0], ["Li", "2g", 0, 0, 0.1921], ["Li", "2g", 0, 0, 0.3836], ["Hg", "2h", 0.5, 0.5, 0.0954], ["Hg", "2h", 0.5, 0.5, 0.2867], ["Pb", "1d", 0.5, 0.5, 0.5]], "relaxed_in": "r²SCAN", "starting_structure": "a calculated one from the Open Quantum Materials Database"}, "ground_state": {"method": "r²SCAN", "program": "dft", "energy_above_hull_meV_per_atom": 4, "magnetic_order": "none"}, "notes_on_the_results": {"notes": ["The free electrons' plasma energy is 7.31 eV (8.1 across c and 5.3 along c). The plasmon is given for light polarised across c, where the crystal conducts best. With the transitions between bands, the lowest plasmon lies at 9.85 eV, where that polarisation's ε₁ rises through zero and ε₂, with the free electrons' part, is 1.0. By axis, the lowest plasmons are: none under 8 eV across c and 6.06 eV (a zero at 0.50 eV is too damped) along c.", "Up to 8 eV, the mean ε₂ of the transitions between bands has a local peak of 2.3 at 6.9 eV. For light polarised across c, the ε₂ of the transitions between bands is already over 1 at 0.3 eV, the lowest energy that is looked at, so no onset is given. A clear window, in which it stays under 1 just above the plasmon, is looked for only where the plasmon lies under 5 eV.", "Between 0.5 and 5 eV, a small sphere of it in water absorbs with its most prominent peak at 4.44 eV, where its cross-section for each volume is 204 μm² per μm³ and ε is −2.9 + 2.1i for the polarisation that absorbs most. The sphere's plasmon needs ε₁ near −3.5 and a small ε₂.", "From 6.06 eV to 7.01 eV, ε₁ is negative for one polarisation and positive for another. But to count as hyperbolic it has to be larger in size than ε₂ in both, and no such range is 0.05 eV wide. Within that stretch it comes nearest at 6.35 eV, where ε is −0.90 + 1.7i across c and 0.79 + 1.5i along c."]}, "run_times": {"this_property": ["r²SCAN single point with independent-particle optics (10 atoms, 324 k-points, 162-point k-mesh for the optics, 113 bands, k·p interpolation between the k-points): 52 s on 4 vCPUs (AMD EPYC)."]}}